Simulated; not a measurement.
{"series": "XPS lines: the dangling bonds of one stack, in a stack of amorphous SiO₂ on monolayer MoS₂", "what_changes": "its site. The atom with the hole differs too, as each member says", "about": "These values are gathered from the members' own records, and the series may have further members that aren't given here. A pair of members is compared in the methods that have both. The methods disagree on it if two put it in opposite orders, each by more than any stated margin, and it's otherwise too close to tell if one is within that margin. Signs are counted likewise. A percentage is null where the mean size is within the margin. Agreement between methods doesn't show that they're right.", "quantities": [{"quantity": "the change that the defect makes in an atom's O 1s binding energy, in eV, with the defect in charge −1", "methods_and_checks": ["XPS binding energies by ΔSCF in VASP 6.6.1, with plane waves to 420 eV and PAW potentials, in the screened hybrid HSE06, the meta-GGA r²SCAN and the GGA PBEsol, each self-consistent. A binding energy is the total energy with one core electron taken from one atom, less the ground state's, with the atoms held. The valence electrons relax about the hole. The hole is spherical and has no spin, and the other core electrons are frozen, so there are no multiplets, spin–orbit splittings, satellites or widths. The structures were relaxed beforehand in our DFT code's HSE06 with D3(BJ). The runs have the one k-point (¼, ¼, ¼). The electron leaves the cell, and the hole's periodic images are removed by this study's own solution of Komsa and Pasquarello's model, with the layers' calculated optical permittivities. That leaves a lone hole at its nearest interface, with the thick layer on each side going on for ever, and with any layer of under 8.5 Å between them as it is. No layer has free carriers. That model has 1.6 Å of vacuum on each side of the monolayer, which best fitted the calculated potential about holes in such stacks. The defect has the lowest form that a search found near its site, from starts that were built by rule or proposed by learned potentials. It's named as it was built, and its bonds show what it became. Only a few of the added and near atoms have a hole. Most near ones were picked for a bond to an added atom or for the largest change of their potential in our DFT code, so they aren't typical. Each charge has the spin that a search for lower electronic states found in our DFT code, and keeps it with the hole. Of the charges that stayed at the defect, those given are up to three that HSE06 has lowest as the Fermi level crosses the gap of monolayer MoS₂, with the one at its top, and the neutral one of a bare O vacancy. None under −4 was tried, and those over +4 only for some impurities and added protons. The defect's own images are removed by that model too, with static permittivities, and its cell is lined up with the clean stack at the far atoms. Each binding energy is calculated as a difference from the same line in a gas, and put on an absolute scale by the measured O 1s at 539.9 eV in H₂O (as given in Huang, J. Chem. Theory Comput., 20, 7990, 2024). A shift uses no measured value. The valence edge of monolayer MoS₂ is the lone sheet's, at the layer's middle in the clean stack, in each functional's own bands, and a crystal's includes spin–orbit coupling. Its distance from this cell's last filled level is our DFT code's, with r²SCAN's for PBEsol. A measurement from the Fermi level is higher by that level's height over the edge. Against measurements, this study's HSE06 values (r²SCAN's at metals) were off on average by 0.32 eV (28.4%) in 55 shifts of atoms at interfaces or defects (with the right sign in 50 of the 51 of 0.3 eV or more), 0.33 eV (12.1%) in 16 shifts between layers (with the right sign in 16 of the 16 of 0.3 eV or more) and 0.42 eV (42% of a typical shift of 1 eV) in 38 lines counted from another element's or from a metal's Fermi level. Our marks are 25% with nine right signs in ten for each of the first two groups, and 0.5 eV for the third. By those, the first misses. Without GeO₂'s values, whose miss led us to change Ge's PAW file, the first group was 0.29 eV (26.6%) off, and the first misses. 49 more measured values have no calculated one. A measured peak's assignment to a bonding is itself often inferred, and some were measured on another shell, as Ga's and Ge's 3d. Of the shifts in the first two groups, O's 12 were 0.50 eV (32.1%) off. As a test of the frozen core, HSE06's shifts between gas molecules were set against all-electron ΔSCF in PySCF: O 1s was, on average over 15 shifts, 0.02 eV (1%) off. Each value is one atom's, in one small model, and atoms of one bonding differ by a few tenths of an eV in a glass. The core is frozen but for the hole."], "members": [{"member": "a dangling bond on O, backed by one Si (built at H176), 0.7 Å into the amorphous SiO₂ from interface 1: O94, 0.0 Å from the defect's centre, with bonds to one Si", "HSE06": -4.83, "r²SCAN": -4.75, "PBEsol": -4.47}, {"member": "a dangling bond on O, backed by one Si (built at H177), 1.5 Å into the amorphous SiO₂ from interface 1: O93, 0.0 Å from the defect's centre, with bonds to one H and one Si", "HSE06": -4.74, "r²SCAN": -4.68, "PBEsol": -4.46}], "agreement": {"margin": 0.1, "all methods": {"on_each_member's_sign": {"agree": 2, "disagree": 0}, "on_each_pair's_order": {"agree": 0, "disagree": 0, "too_close_to_tell": 1}}, "r²SCAN against HSE06": {"on_each_member's_sign": {"agree": 2, "disagree": 0}, "on_each_pair's_order": {"agree": 0, "disagree": 0, "too_close_to_tell": 1}, "mean_difference": 0.07, "mean_absolute_difference_as_percent_of_the_mean_size": 1.5, "mean_absolute_difference_in_changes_between_members_as_percent_of_their_mean_size": null}, "PBEsol against HSE06": {"on_each_member's_sign": {"agree": 2, "disagree": 0}, "on_each_pair's_order": {"agree": 0, "disagree": 0, "too_close_to_tell": 1}, "mean_difference": 0.32, "mean_absolute_difference_as_percent_of_the_mean_size": 6.7, "mean_absolute_difference_in_changes_between_members_as_percent_of_their_mean_size": null}}}, {"quantity": "the change that the defect makes in an atom's Si 2p binding energy, in eV, with the defect in charge −1", "methods_and_checks": ["XPS binding energies by ΔSCF in VASP 6.6.1, with plane waves to 420 eV and PAW potentials, in the screened hybrid HSE06, the meta-GGA r²SCAN and the GGA PBEsol, each self-consistent. A binding energy is the total energy with one core electron taken from one atom, less the ground state's, with the atoms held. The valence electrons relax about the hole. The hole is spherical and has no spin, and the other core electrons are frozen, so there are no multiplets, spin–orbit splittings, satellites or widths. The structures were relaxed beforehand in our DFT code's HSE06 with D3(BJ). The runs have the one k-point (¼, ¼, ¼). The electron leaves the cell, and the hole's periodic images are removed by this study's own solution of Komsa and Pasquarello's model, with the layers' calculated optical permittivities. That leaves a lone hole at its nearest interface, with the thick layer on each side going on for ever, and with any layer of under 8.5 Å between them as it is. No layer has free carriers. That model has 1.6 Å of vacuum on each side of the monolayer, which best fitted the calculated potential about holes in such stacks. The defect has the lowest form that a search found near its site, from starts that were built by rule or proposed by learned potentials. It's named as it was built, and its bonds show what it became. Only a few of the added and near atoms have a hole. Most near ones were picked for a bond to an added atom or for the largest change of their potential in our DFT code, so they aren't typical. Each charge has the spin that a search for lower electronic states found in our DFT code, and keeps it with the hole. Of the charges that stayed at the defect, those given are up to three that HSE06 has lowest as the Fermi level crosses the gap of monolayer MoS₂, with the one at its top, and the neutral one of a bare O vacancy. None under −4 was tried, and those over +4 only for some impurities and added protons. The defect's own images are removed by that model too, with static permittivities, and its cell is lined up with the clean stack at the far atoms. Each binding energy is calculated as a difference from the same line in a gas, and put on an absolute scale by the measured Si 2p at 107.3 eV in SiH₄ (as given in Ozaki, arXiv:1607.05544, 2016). A shift uses no measured value. The valence edge of monolayer MoS₂ is the lone sheet's, at the layer's middle in the clean stack, in each functional's own bands, and a crystal's includes spin–orbit coupling. Its distance from this cell's last filled level is our DFT code's, with r²SCAN's for PBEsol. A measurement from the Fermi level is higher by that level's height over the edge. Against measurements, this study's HSE06 values (r²SCAN's at metals) were off on average by 0.32 eV (28.4%) in 55 shifts of atoms at interfaces or defects (with the right sign in 50 of the 51 of 0.3 eV or more), 0.33 eV (12.1%) in 16 shifts between layers (with the right sign in 16 of the 16 of 0.3 eV or more) and 0.42 eV (42% of a typical shift of 1 eV) in 38 lines counted from another element's or from a metal's Fermi level. Our marks are 25% with nine right signs in ten for each of the first two groups, and 0.5 eV for the third. By those, the first misses. Without GeO₂'s values, whose miss led us to change Ge's PAW file, the first group was 0.29 eV (26.6%) off, and the first misses. 49 more measured values have no calculated one. A measured peak's assignment to a bonding is itself often inferred, and some were measured on another shell, as Ga's and Ge's 3d. Of the shifts in the first two groups, Si's 36 were 0.20 eV (10.8%) off. As a test of the frozen core, HSE06's shifts between gas molecules were set against all-electron ΔSCF in PySCF: Si 2p was, on average over 5 shifts, 0.26 eV (12%) too large. Each value is one atom's, in one small model, and atoms of one bonding differ by a few tenths of an eV in a glass. The core is frozen but for the hole."], "members": [{"member": "a dangling bond on O, backed by one Si (built at H176), 0.7 Å into the amorphous SiO₂ from interface 1: Si84, 1.5 Å from the defect's centre, with bonds to four O", "HSE06": -2.35, "r²SCAN": -2.3, "PBEsol": -2.2}, {"member": "a dangling bond on O, backed by one Si (built at H177), 1.5 Å into the amorphous SiO₂ from interface 1: Si60, 1.6 Å from the defect's centre, with bonds to four O", "HSE06": -2.24, "r²SCAN": -2.21, "PBEsol": -2.13}], "agreement": {"margin": 0.1, "all methods": {"on_each_member's_sign": {"agree": 2, "disagree": 0}, "on_each_pair's_order": {"agree": 0, "disagree": 0, "too_close_to_tell": 1}}, "r²SCAN against HSE06": {"on_each_member's_sign": {"agree": 2, "disagree": 0}, "on_each_pair's_order": {"agree": 0, "disagree": 0, "too_close_to_tell": 1}, "mean_difference": 0.04, "mean_absolute_difference_as_percent_of_the_mean_size": 1.7, "mean_absolute_difference_in_changes_between_members_as_percent_of_their_mean_size": 18.2}, "PBEsol against HSE06": {"on_each_member's_sign": {"agree": 2, "disagree": 0}, "on_each_pair's_order": {"agree": 0, "disagree": 0, "too_close_to_tell": 1}, "mean_difference": 0.13, "mean_absolute_difference_as_percent_of_the_mean_size": 5.7, "mean_absolute_difference_in_changes_between_members_as_percent_of_their_mean_size": 36.4}}}]}